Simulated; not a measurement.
{"formula": "AlAs", "space_group": "F-43m", "property": "point defect", "of": {"defect": "Ti on Al's site"}, "method": {"name": "HSE06 supercell at one k-point, with the atoms relaxed from where r²SCAN left them after a search in PBEsol, and corrected for its size, with r²SCAN's changes of energy in a larger supercell of 128 atoms", "program": "VASP 6.6.1, with our DFT code for the band gap and the permittivities, and pydefect 0.10.1 for the correction", "known_error": "Twenty donors' levels were 0.13 eV from measured ones on average, but the eight deeper than 0.1 eV were 0.3 off and the worst 1.2; those tests had no larger supercell and no relaxation in the hybrid."}, "notes": ["Where Ti has a partly filled d or f shell, its levels are less sure, since its starting structures and spins are r²SCAN's, and a hybrid too can misplace such a shell.", "Each charge's spin was chosen in PBEsol, at a k-point that splits degenerate levels, so a higher one may be the true one. Only the nearest neighbours are listed, so longer bonds may be left out.", "The remaining notes are on the crystal's structure and ground state.", "The gap in r²SCAN is typically 20 to 30% too narrow, by our tests."], "values": {"host_band_gap_eV": 2.09, "stable_charges": [1, 0, -1], "transition_levels": [{"charges": "+1/0", "above_valence_band_eV": 0.72, "below_conduction_band_eV": 1.38}, {"charges": "0/-1", "above_valence_band_eV": 1.75, "below_conduction_band_eV": 0.34}], "capture_of_a_carrier": {"charge_before": 1, "captures": "electron", "zero_phonon_line_eV": 1.38, "relaxation_energy_eV": 0.19, "mean_phonon_energy_meV": 38, "huang_rhys_factor": 4.9, "classical_barrier_to_nonradiative_capture_eV": 1.91, "emission_peak_if_radiative_eV": 1.19, "emission_width_at_300_K_eV": 0.25}}, "structure": {"cell": {"a": 5.678}, "sites": [["Al", "4a", 0, 0, 0], ["As", "4c", 0.25, 0.25, 0.25]], "relaxed_in": "r²SCAN", "starting_structure": "a measured one from the Crystallography Open Database"}, "ground_state": {"method": "r²SCAN", "program": "our DFT code", "energy_above_hull_meV_per_atom": 0, "magnetic_order": "none"}, "notes_on_the_results": {"notes": ["Charges from +1 to −3 were calculated, in a supercell of 54 atoms whose images lie 12.0 Å apart. There, at one mean-value k-point, away from Γ, VASP relaxed 16 defect structures with PBEsol, and then, with r²SCAN, the best at each charge that the defect held. A relaxation stops, often at its first step in the second functional, once it is predicted to gain under 4 meV more in the first or 8 meV in the second, and that gain is counted. One that runs out of steps may have up to 50 meV left. The size correction (after Kumagai and Oba) uses a static permittivity of 10.2.", "VASP then relaxed the perfect cell and four of the defect's structures in HSE06, on the same lattice. The perfect cell's atoms hardly moved. The valence-band top is the perfect cell's highest level, moved by r²SCAN's step from its k-point to the true top, and the gap of 2.1 eV is HSE06's by our DFT code.", "With r²SCAN, VASP also relaxed the states that are stable or nearly so in a larger supercell, of 128 atoms whose images lie 16.1 Å apart, and corrected them likewise. That changed their energies by +0.01 eV at +1, +0.01 eV at 0 and −0.03 eV at −1. HSE06 wasn't run in that cell, and its energies at those charges are given the same changes.", "As the Fermi level rises through the gap, the defect's charge goes from +1 to 0, then −1. (+1/0) lies 0.72 eV above the valence-band top and 1.38 eV below the conduction-band bottom. (0/−1) lies 1.75 eV above the valence-band top and 0.34 eV below the conduction-band bottom.", "Counting from the valence-band top, the study from r²SCAN's energies, in the same gap, has (+1/0) at 1.01 eV; (0/−1) at 1.82 eV.", "At a charge of +1, it has 4 As at 2.47 Å, where Al had 4 As at 2.46 Å. At a charge of 0, with one unpaired electron and 91% of the atoms' spin on one Ti, it has 4 As at 2.51 Å, where Al had 4 As at 2.46 Å. At a charge of −1, with two unpaired electrons and 92% of the atoms' spin on one Ti, it has 4 As at 2.53 to 2.56 Å, where Al had 4 As at 2.46 Å.", "In HSE06 some of the charge is in a band at a charge of −3, so that state is left out.", "The defect's own relaxation in HSE06 gained 0.00 eV at +1, 0.00 eV at 0 and 0.01 eV at −1.", "At a charge of +1 the defect can capture an electron from the conduction-band bottom, which frees 1.38 eV. The atoms then move, by 1.2 amu^½ Å in mass-weighted distance, and give 0.19 eV to phonons, so the emission peaks at 1.19 eV. Of that relaxation, 0.04 eV is the correction for the cell's size, mostly for the ions' polarisation beyond it. The motion and its forces are only those within the cell. By the forces that set off that motion, the phonons' mean energy is 38 meV, and so the Huang–Rhys factor is 4.9. That makes the band 0.20 eV wide at half its height in the cold, and 0.25 eV at 300 K. The two states' parabolas cross 1.9 eV up, which is the classical barrier to capture without light. Any error in HSE06's gap passes into these energies. Stiff modes rule the phonons' mean energy, so the Huang–Rhys factor is a lower bound. In our one test, HSE06 put the emission of C in GaN 0.6 eV too low."]}, "run_times": {"this_property": ["Our DFT code, r²SCAN single point (2 atoms, 6×6×6 k-mesh): 4 s on 4 vCPUs (AMD EPYC).", "Our DFT code, HSE06 single point with band energies (2 atoms, 6×6×6 k-mesh, bands at 1 k-point): 5 s on 16 vCPUs (AMD EPYC).", "Our DFT code, r²SCAN single point with band energies (2 atoms, 7×7×7 k-mesh, bands at 4 k-points): 5 s on 4 vCPUs (AMD EPYC).", "Our DFT code, r²SCAN DFPT Γ-point phonons, permittivity and Born charges with their ground state (2 atoms, 7×7×7 k-mesh, 7×7×7 k-mesh for the density and further k-points of its own for the field's response): 6 s on 4 vCPUs (AMD EPYC).", "pydefect, finite-size charge corrections, 23 runs: 2 to 3 s each on 4 vCPUs, summing to 47 s.", "Its runs, timed or not, include those on the perfect crystal, and the semilocal search for the defect's structures."]}}